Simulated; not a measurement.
{"formula": "BiSb3Se6", "space_group": "P2_1/m", "property": "point defect", "of": {"defect": "interstitial H"}, "method": {"name": "r²SCAN+rVV10 supercell at one k-point, searched from several starting structures in PBEsol, corrected for its size, and set against HSE06's band edges", "program": "VASP 6.6.1, with our DFT code for the band edges and the permittivity, and pydefect 0.10.1 for the correction", "known_error": "Hydrogen's levels were 0.07 eV from measured ones on average in eight semiconductors; formation energies were 0.5 eV off for Schottky and Frenkel pairs, nearly all in halides, and a like calculation of neutral oxygen vacancies was 0.8 eV off."}, "notes": ["Charges from +1 to −1 were calculated, in a supercell of 60 atoms whose images lie 11.9 Å apart. There, at one mean-value k-point, away from Γ, VASP relaxed eleven defect structures with PBEsol, and then, with r²SCAN+rVV10, the best at each charge that the defect held. A relaxation stops, often at its first step in the second functional, once it is predicted to gain under 4 meV more in the first or 8 meV in the second, and that gain is counted. One that runs out of steps may have up to 50 meV left. The size correction (after Kumagai and Oba) uses a static permittivity of 31 to 135 by axis.", "H₂ is taken as no richer than at 1000 K and 1 bar, and all else is at 0 K.", "Only its likeliest places were calculated, so a lower one may have been missed. Only the nearest neighbours are listed, so longer bonds may be left out.", "The remaining notes are on the crystal's structure and ground state.", "The ground state's band edges weren't searched for again with spin–orbit coupling, so its gap with that may be too wide. The ground state's two gaps alone don't show whether spin–orbit coupling has inverted the bands.", "Without spin–orbit coupling, the gap in r²SCAN+rVV10 of a compound of Pb, Bi or Po can be far wider than the real one, as it is in PbTe and Bi₂Te₃.", "With spin–orbit coupling a gap in r²SCAN+rVV10 is usually too narrow, unless the bands are inverted, so it needn't be nearer the real one than the gap without."], "structure": {"cell": {"a": 11.912, "b": 4.034, "c": 12.282, "beta": 105.68}, "sites": [["Bi", "2e", 0.1757, 0.25, 0.4963], ["Sb", "2e", 0.3521, 0.25, 0.9323], ["Sb", "2e", 0.5865, 0.25, 0.6448], ["Sb", "2e", 0.9426, 0.25, 0.1678], ["Se", "2e", 0.1313, 0.25, 0.9836], ["Se", "2e", 0.2521, 0.25, 0.2946], ["Se", "2e", 0.5859, 0.25, 0.9066], ["Se", "2e", 0.6128, 0.25, 0.4397], ["Se", "2e", 0.7589, 0.25, 0.2428], ["Se", "2e", 0.975, 0.25, 0.6204]], "relaxed_in": "r²SCAN+rVV10", "starting_structure": "a calculated one from the Alexandria database"}, "values": {"host_band_gap_eV": 0.83, "stable_charges": [1, -1], "transition_levels": [{"charges": "+1/-1", "above_valence_band_eV": 0.56, "below_conduction_band_eV": 0.27}], "formation_energy_with_fermi_level_at_valence_band_top_eV": {"+1": 0.85, "-1": 1.97}, "formation_energy_with_fermi_level_in_mid_gap_eV": 1.27, "growth_for_these_energies": {"favours_the_defect": "most", "chemical_potentials_from_elements_at_0_K_eV": {"H": -0.71}, "in_equilibrium_with": ["H₂ gas at 1000 K and 1 bar"]}}, "ground_state": {"method": "r²SCAN+rVV10", "program": "our DFT code", "energy_above_hull_meV_per_atom": 23, "magnetic_order": "none"}, "notes_on_the_results": {"notes": ["Aligned by the mean electrostatic potential, HSE06's valence-band top lies 0.16 eV below r²SCAN+rVV10's, and its conduction-band bottom 0.12 eV above r²SCAN+rVV10's, whose gap is 0.55 eV with the supercell's settings. These values leave out spin–orbit coupling, which narrows the ground state's gap by 0.24 eV. Unless it is said below, a deep level stays put while those edges move, so its depth changes by that edge's shift.", "The level (+1/−1) takes more than one electron at once (negative U), and there the charge 0 lies 0.27 eV higher by a hydrogen-like estimate.", "At a charge of +1, it has 1 Se at 1.46 Å. At a charge of −1, it has 1 Sb at 1.74 Å, and one Sb atom has moved 1.0 Å towards it."]}, "run_times": {"this_property": ["Our DFT code, r²SCAN single point, 2 runs (20 atoms): 9 s (18 k-points) and 41 s (72 k-points) on 4 vCPUs.", "Our DFT code, r²SCAN single point with band energies, 2 runs (20 atoms, 48 k-points): 61 s (bands at 26 k-points) and 90 s (bands at 101 k-points) on 4 vCPUs (Intel Xeon 6975P-C).", "Our DFT code, r²SCAN single point with band energies (20 atoms, 48 k-points, bands at 53 k-points): 3 s on one H100 GPU.", "Our DFT code, HSE06 single point with band energies (20 atoms, 36 k-points, bands at 7 k-points): 2.4 h on 32 vCPUs (Intel Xeon).", "Our DFT code, r²SCAN single point with band energies (20 atoms, 36 k-points, bands at 4 k-points): 65 s on 4 vCPUs (Intel Xeon).", "Our DFT code, r²SCAN DFPT Γ-point phonons, permittivity and Born charges with their ground state (20 atoms, 48 k-points, 144-point k-mesh for the density and further k-points of its own for the field's response): 6.9 min on 16 vCPUs (AMD EPYC).", "Our DFT code, r²SCAN DFPT Γ-point phonons with their ground state (20 atoms, 180 k-points): 5.4 min on 16 vCPUs (AMD EPYC).", "pydefect, finite-size charge corrections, 11 runs: 2 s each on 4 vCPUs (AMD EPYC), summing to 22 s.", "Its runs, timed or not, include those on the perfect crystal, and any on an element, but not those behind its hull of competing phases."]}}